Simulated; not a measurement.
{"formula": "Rb2Np3RuO12", "space_group": "P-1", "property": "relaxed structure and formation energy", "method": {"name": "r²SCAN+U (U = 1 eV on Np)", "program": "dft", "known_error": "On 18 oxides and halides of Np and Pu in our tests, each left out of the fit of its elements' energies, it missed measured formation enthalpies by 0.04 eV per atom on average, but, partly against estimated enthalpies, it put some halides 0.05 to 0.27 too low."}, "notes": ["A learned potential took the relaxation's first steps, and DFT finished it. No distortion of lower symmetry was looked for, except any that an order of spins or orbitals brings, so the crystal may be unstable against one.", "The values with spin–orbit coupling rest on a further run, with no atom moved and the spins started along c. All the others leave it out.", "The hull is built from a list of measured and predicted phases of these elements, in the same method. Most of those were relaxed by a learned potential and then loosely by DFT, which in a few left the potential's cell as it was.", "The energies of the metals with a U, and of O₂, F₂ and Cl₂, each have a shift that is fitted to measured formation enthalpies.", "A label such as Np1 counts that element's sites, in the structure's order.", "The formation energy is relative to bcc Rb, Np's fitted energy, hcp Ru and O₂'s fitted energy.", "Our list of phases has no other structure of this formula, so none was compared.", "The moments on neptunium are the spins alone, without the orbital moment, which opposes the spin and is usually as large or larger. The real moments on neptunium, and their order, may be quite different, or they may vanish.", "Neptunium has no stable isotope, so this crystal is radioactive.", "The formation energy isn't corrected for spin–orbit coupling.", "With spin–orbit coupling a gap in r²SCAN+U is usually too narrow, so it needn't be nearer the real one than the gap without.", "The magnetic orders were compared without spin–orbit coupling, which is strong on Ru, and can change which is lowest.", "r²SCAN+U can choose the wrong magnetic order, or give one to a crystal that really has none."], "caution": "Some of these results are doubtful; see the notes after them.", "values": {"formation_energy_eV_per_atom": -2.508, "energy_above_hull_meV_per_atom": 54, "band_gap_eV": 0.43, "gap_is_direct": false, "least_direct_gap_eV": 0.48, "density_g_per_cm3": 6.21, "volume_Å3_per_atom": 17.46, "magnetic_order": "ferrimagnetic", "kind_of_order_is_decided_in_this_method": false, "net_moment_μB_per_formula_unit": 3.0, "band_gap_with_spin_orbit_eV": 0.33, "dimensions_of_bonding": 3, "is_polar": false, "nearest_neighbours_Å": {"Ru–O": 1.9, "Np–O": 1.95, "Rb–O": 3.22}, "neighbours": {"Rb": "9 O at 3.22 to 3.53 Å [3 more O at 3.79 to 3.91 Å]", "Np1 and Np3": "6 O at 1.95 to 2.22 Å [NpO₆ octahedron, uneven bonds, angles 87 to 93°]", "Np2": "6 O (2 at 1.96, 2 at 2.00 and 2 at 2.28 Å) [NpO₆ octahedron, uneven bonds]", "Ru": "6 O (2 at 1.90, 2 at 1.99 and 2 at 2.00 Å) [RuO₆ octahedron, angles 86 to 94°]", "O1 and O2": "2 Np at 2.00 to 2.22 Å (136° apart) and 2 Rb at 3.31 to 3.51 Å", "O3, O4 and O6": "1 Np at 1.96 to 2.07 Å, 1 Ru at 1.90 to 2.00 Å and 1 Rb at 3.22 to 3.36 Å", "O5": "2 Np at 1.95 and 2.28 Å (135° apart) and 2 Rb at 3.47 and 3.53 Å"}, "shortest_distances_of_other_pairs_Å": {"Np–Ru": 3.72, "Np–Np": 3.9}, "lowest_mixture_of_other_formulas": [{"formula": "Rb2Np2O7", "space_group": "Imma", "share_of_atoms": 0.611, "formation_energy_eV_per_atom": -2.801, "structure_is_by_analogy": true}, {"formula": "Np2O5", "space_group": "C2/c", "share_of_atoms": 0.194, "formation_energy_eV_per_atom": -3.232, "structure_is_from": "the Materials Project"}, {"formula": "Ru2O5", "space_group": "C2/c", "share_of_atoms": 0.194, "formation_energy_eV_per_atom": -1.136, "structure_is_from": "Alexandria"}], "energy_above_that_mixture_meV_per_atom": 54}, "structure": {"cell": {"a": 7.449, "b": 7.451, "c": 7.479, "alpha": 63.16, "beta": 63.05, "gamma": 63.4}, "sites": [["Rb", "2i", 0.1173, 0.6442, 0.6435], ["Np", "1a", 0, 0, 0], ["Np", "1e", 0.5, 0.5, 0], ["Np", "1f", 0.5, 0, 0.5], ["Ru", "1d", 0.5, 0, 0], ["O", "2i", 0.1661, 0.0523, 0.6878], ["O", "2i", 0.192, 0.662, 0.0652], ["O", "2i", 0.1943, 0.0752, 0.0445], ["O", "2i", 0.4268, 0.9489, 0.2937], ["O", "2i", 0.4404, 0.3013, 0.3464], ["O", "2i", 0.4433, 0.3081, 0.9344]], "relaxed_in": "r²SCAN+U (U = 1 eV on Np)", "before_relaxation": {"source": "a calculated one from the Alexandria database", "space_group": "R-3m", "cell": {"a": 7.838, "c": 18.067}, "sites": [["Rb", "6c", 0, 0, 0.3713], ["Np", "9d", 0.5, 0, 0.5], ["Ru", "3a", 0, 0, 0], ["O", "18h", 0.1207, 0.8793, 0.9384], ["O", "18h", 0.1281, 0.8719, 0.1945]]}}, "notes_on_the_results": {"notes": ["The crystal's relaxation began in space group R-3m with 18 atoms in the primitive cell, and didn't keep that symmetry.", "Through its 6 O, each Np shares corners with 4 Np (Np–O–Np 135 to 136°) and 2 Ru. Through its 6 O, Ru shares corners with 6 Np. That count leaves out Rb.", "The magnetic order is undecided, since the order that was lowest in rougher runs has no final run on this structure.", "The pattern of the opposed spins is in doubt, since the order that was lowest in rougher runs seems to lack a change of structure by which the ground state gained.", "Occupations of the f shells' natural orbitals, out of 1 for each spin, with U = 1 eV on Np: Np3, majority 1.00, 0.46, 0.38, 0.27, 0.18, 0.15, 0.11 and minority 0.36, 0.22, 0.19, 0.13, 0.12, 0.09, 0.00; Np2, majority 1.00, 0.45, 0.41, 0.22, 0.17, 0.13, 0.11 and minority 0.35, 0.30, 0.16, 0.15, 0.14, 0.10, 0.00; Np1, majority 1.00, 0.47, 0.38, 0.26, 0.17, 0.12, 0.11 and minority 0.33, 0.28, 0.18, 0.16, 0.12, 0.10, 0.00. These 5f orbitals are found without spin–orbit coupling, which would mix them, so the real states are combinations of them.", "The electrons with a U may settle in several states, and this is the lowest that a search found in this cell.", "The band gap is indirect, from the zone-boundary point k = (0, 0, 0.5) to the zone-boundary point k = (0.5, 0.5, 0.5). Both edges of the gap belong to the minority spin. The least direct gap within one spin lies at the zone-boundary point k = (0, 0, 0.5). Here k is in the reciprocal axes of the conventional cell.", "Spin–orbit coupling changes the gap by at most a third, and on average narrows the direct gaps by under a third of the least one, so the bands are taken not to be inverted by it.", "The crystal has moments on Ru, which has no U, and in our tests on such compounds the gap in r²SCAN+U was typically a third of HSE06's."]}, "run_times": {"relaxation_and_ground_state": ["The learned potential PET-OMat, first guess at the structure, which DFT may not use (18 atoms): 11 s on 4 vCPUs (AMD EPYC).", "r²SCAN+U single point, 9 runs (18 atoms): from 52 s to 3.2 min (both of those: 3×3×3 k-mesh, spin-polarised) on 4 vCPUs (Intel Xeon), summing to 14 min.", "r²SCAN+U single point, 31 runs (spin-polarised): from 11 s (18 atoms, 48 k-points, light settings) to 1.8 min (18 atoms, 144 k-points) on 16 vCPUs, summing to 21 min.", "r²SCAN+U search for the lowest filling of the orbitals, 4 runs (18 atoms, spin-polarised, light settings): from 54 s (12 k-points) to 8.5 min (2×2×2 k-mesh) on 4 vCPUs (Intel Xeon), summing to 23 min.", "r²SCAN+U relaxation, 9 runs (18 atoms, spin-polarised): from 88 s (5×5×5 k-mesh, 2 steps) to 7.4 min (144 k-points, 7 steps) on 16 vCPUs, summing to 39 min.", "r²SCAN+U single point with band energies, 4 runs (18 atoms, spin-polarised): from 58 s (144 k-points, bands at 62 k-points) to 3.3 min (144 k-points, bands at 231 k-points) on 16 vCPUs, summing to 7.4 min.", "r²SCAN+U+SOC single point with band energies, 2 runs (18 atoms, 48 k-points): 3.9 min (bands at 13 k-points) and 13 min (with a search for the band edges over many further k-points) on 16 vCPUs.", "Together these used 25 vCPU-hours."]}}